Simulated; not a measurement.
{"formula": "K2CeU2Se6", "space_group": "C2/m", "property": "magnetic ground state among collinear orders", "method": {"name": "r²SCAN+rVV10", "program": "dft", "known_error": "On compounds of Ce, Yb and the actinides in our tests, it told rightly whether a magnet has a net moment or is an antiferromagnet in 29 of 41, and gave moments to 30 of 43 that have no magnetic order. Its competing phases and elements may have used any of our builds. Put on one zero, their energies agreed within 0.13 meV per atom in nine of ten, but about one magnetic run in fifty ended in another state."}, "notes": ["The moments are spins alone, and a site's is that within a sphere whose radius is about 0.4 of its atom's shortest bond.", "A label such as Se1 counts that element's sites, in the structure's order.", "The values with spin–orbit coupling rest on a further run, with no atom moved and the spins started along c. All the others leave it out. A small change in Ce's spin doesn't show that the coupling matters little.", "r²SCAN leaves the 4f electron of trivalent Ce at the Fermi level, which can make an insulator a metal. A partly filled 4f shell has several states in r²SCAN, and a calculation can end in one that is up to 0.1 eV per atom above the lowest.", "A partly filled 5f shell has several states in r²SCAN, and a calculation can end in one that is up to 0.1 eV per atom above the lowest, with another gap and another ranking of the magnetic orders.", "The moments on uranium are the spins alone, without the orbital moment, which opposes the spin and is usually as large or larger. The real moments on uranium, and their order, may be quite different, or they may vanish.", "r²SCAN puts the filled 5f levels of uranium too high and the empty ones too low, so the real gap may be much wider than r²SCAN's.", "The moment on Ce is the spin alone, without the orbital moment, which opposes the spin and is usually larger."], "caution": "Some of these results are doubtful; see the notes after them.", "structure": {"cell": {"a": 7.365, "b": 12.881, "c": 7.978, "beta": 107.64}, "sites": [["K", "4g", 0, 0.1647, 0], ["Ce", "2c", 0, 0, 0.5], ["U", "4h", 0, 0.3343, 0.5], ["Se", "4i", 0.2728, 0, 0.2912], ["Se", "8j", 0.2383, 0.1716, 0.7061]], "relaxed_in": "r²SCAN+rVV10", "starting_structure": "a calculated one from the Alexandria database"}, "values": {"magnetic_order": "ferromagnetic", "kind_of_order_is_decided_in_this_method": false, "net_moment_μB_per_formula_unit": 6.0, "magnetisation_T": 0.19, "site_moments_μB": {"Ce": 1.03, "U": 2.35, "Se1": -0.05, "Se2": -0.05}, "with_spin_orbit": {"sizes_of_spin_moments_μB": {"Ce": 1.03, "U": 2.21}, "net_spin_moment_μB_per_formula_unit": 5.76}, "without_it_on_the_same_k_points": {"sizes_of_spin_moments_μB": {"Ce": 1.03, "U": 2.35}, "net_spin_moment_μB_per_formula_unit": 6.0}, "list_of_orders_from_another_structure_or_filling": [{"order": "spins opposed in 1/3 of the U–U pairs at 4.26 Å, all of the Ce–Ce pairs at 8.00 Å and half of the Ce–U pairs at 4.31 Å", "energy_meV_per_magnetic_atom": -13.3}, {"order": "spins opposed in none of the U–U pairs at 4.26 Å, all of the Ce–Ce pairs at 8.00 Å and none of the Ce–U pairs at 4.31 Å", "energy_meV_per_magnetic_atom": -10.0}, {"order": "spins opposed in 2/3 of the U–U pairs at 4.26 Å, none of the Ce–Ce pairs at 8.00 Å and none of the Ce–U pairs at 4.31 Å", "energy_meV_per_magnetic_atom": -7.1}, {"order": "parallel spins", "energy_meV_per_magnetic_atom": 0}]}, "ground_state": {"method": "r²SCAN+rVV10", "program": "dft", "energy_above_hull_meV_per_atom": 23}, "notes_on_the_results": {"notes": ["By their coarse meshes of k-points, the list's energies can be several meV off.", "The runs in the list of orders had another structure, spin state or filling of the orbitals than the ground state, so their energies don't measure the coupling of its spins.", "The magnetic order is undecided, since an order that lay near or below parallel spins in rougher runs has no final run on this structure. The values are for the lowest that has one.", "This is the lowest state found from 16 collinear starts. The list's distances and energies, per Ce or U atom, are from rougher runs with fewer k-points, on the structure to which parallel spins first relaxed. With the two compared states relaxed and with the full k-points, the best other state (spins opposed in 2/3 of the U–U pairs at 4.26 Å, all of Ce–Ce at 8.00 Å and none of Ce–U at 4.31 Å) lies 15.3 meV per Ce or U atom higher. The list leaves out further states, from −6.0 up.", "Parallel spins gain 22 meV per Ce or U atom by a distortion that changes the crystal's symmetry, to which an opposed order led. Much of that gain may come from another filling of the f orbitals, and not from the atoms' moves.", "A distortion to a lower symmetry strains the crystal by up to 0.4% and shifts atoms by up to 0.02 Å, which is averaged out in the structure that is given. Before that averaging, U has 6 Se (4 at 2.89, 1 at 2.92 and 1 at 2.93 Å).", "Another order, which lay 10.0 meV per Ce or U atom below parallel spins in the rougher runs, has no final run on this state's structure. So their lead may be smaller."]}}